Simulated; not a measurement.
{"material": "amorphous Ba₀.₆Si₀.₄O₁.₄ on Ge₇Sn", "family": "amorphous insulators on silicon, germanium and other cubic channels", "design": {"channel": "Ge7Sn", "host": "Ba", "guest": "Si", "share": 0.4, "nitrogen": 0}, "what": "one periodic stack of amorphous Ba₀.₆Si₀.₄O₁.₄ and Ge₇Sn(001), with two interfaces", "formula": "Ba33Sn12Ge76O93Si22", "method": "A stack is periodic, with two abrupt interfaces on Ge₇Sn(001), and has no native oxide, interlayer, hydrogen or fixed charge. The insulator has just enough extra anions to take the electrons of the faces' cut bonds. The channel is an unstrained, ordered cell of eight atoms, and not a random alloy. The insulator was melted and quenched between the faces by the learned potential PET-MAD, with every mass set to 25 u, under restraints that keep the channel whole, its back bonds free of anions, the anions apart and the film unpolarised. Then r²SCAN relaxed it for up to about eight steps at one k-point, with the channel's inner planes held, and lined up the two sides by the potentials at their atoms. The insulator's edges are medians over 6 cells of the glass alone, which PET-MAD quenched and r²SCAN relaxed. They are from PBE0 with 1/ε∞ of exact exchange, in one snapshot of PET-MAD's zero-point and 300 K vibrations. The channel's edges are HSE06's at r²SCAN's lattice, with the valence edge raised as spin–orbit coupling raises r²SCAN's. The code is our DFT code, but for the channel's lattice and spin–orbit shift and the glass's ε∞, which are VASP's.", "check_against_measurements": {"summary": "This method failed its check, against internal photoemission from one group on 12 channels and photoemission from seven groups on silicon. Between channels, a change in the insulator's conduction edge over the channel's valence edge was 0.68 eV off (root mean square), where 0.5 was allowed and predicting no change gives 0.70. A change of insulator was 0.69 eV off for electrons, against 0.64, and 0.87 for holes, against 0.92. Without silica, both were about twice as far off as predicting no change. Against internal photoemission, the conduction edges of insulators other than silica lay 0.5 eV too low on silicon, on average, and 0.5 eV too high on germanium. Barriers for holes were 0.7 eV too high on average, and Al₂O₃'s and HfO₂'s on silicon 0.9 to 2.3 eV too high. Nine of the alloy channels weren't compared, SiGe among them. The channel's gap, which the barrier for electrons subtracts, is unchecked, as are the density, the permittivity and the bonds.", "properties": {}}, "caveats": ["The potential feels no long-range field, and it sets where the ions near the interface end up, and so the interface's dipole. Melting eight pairs again in r²SCAN moved their mean barriers by up to 0.7 eV, and the standard errors leave that out.", "A stack has a gap if r²SCAN gives it over 0.3 eV at its one k-point. The others are averaged in, and the mean is unsound if they are the majority.", "By our own rule, a cell is partly crystallised if its cations' strongest Bragg peak is over half a perfect crystal's. Glassy ones have 0.15 to 0.4 of it, and some lie between.", "The hybrid's gaps of these glasses can miss those of real films by about 2 eV either way. Silica's is 9.9 eV against a measured 8.9 (Afanas'ev and Stesmans, 2000)."], "caution": "Some of these results are doubtful; see the notes after them.", "this_stack": {"electron_barrier_ev": 3.815, "hole_barrier_ev": 2.445, "r2scan_gap_at_one_k_point_ev": 0.634}, "mean_of_all_stacks": {"electron_barrier_ev": 3.412, "hole_barrier_ev": 2.848, "percent_with_a_gap": 70.0}, "partly_crystallised": false, "strongest_bragg_peak_of_the_cations": 0.151, "mean_atom_of_the_channel_faces": {"bonds_to_insulator_anions": 2.062, "bonds_to_insulator_cations": 0.0, "bonds_along_the_face": 0.0, "share_with_under_four_bonds": 0.0}, "largest_force_left_ev_angstrom": 0.814, "quench_ps": 13.8, "structure_from_learned_potential": {"lattice_angstrom": [[11.592, 0.0, 0.0], [0.0, 11.592, 0.0], [0.0, 0.0, 36.74]], "sites_fractional": [["Ge", 0.968, 0.9785, 0.3876], ["Ge", 0.2472, 0.2612, 0.4025], ["Ge", 0.0083, 0.4778, 0.402], ["Ge", 0.2759, 0.7746, 0.4022], ["Ge", 0.4997, 0.9768, 0.395], ["Ge", 0.7638, 0.3378, 0.4104], ["Ge", 0.4592, 0.4601, 0.3973], ["Ge", 0.7601, 0.7737, 0.383], ["Ge", 0.1269, 0.371, 0.3572], ["Sn", 0.3727, 0.1252, 0.3604], ["Ge", 0.1271, 0.8684, 0.3576], ["Sn", 0.3691, 0.625, 0.3576], ["Ge", 0.6224, 0.3722, 0.359], ["Sn", 0.8458, 0.1503, 0.3605], ["Ge", 0.6234, 0.8842, 0.3486], ["Sn", 0.888, 0.6119, 0.357], ["Ge", 0.9999, 0.2489, 0.3176], ["Ge", 0.2448, 0.9967, 0.3174], ["Ge", 0.0069, 0.7502, 0.3159], ["Ge", 0.2435, 0.4952, 0.3162], ["Ge", 0.5029, 0.2496, 0.3174], ["Ge", 0.7527, 0.0065, 0.3138], ["Ge", 0.5011, 0.7498, 0.315], ["Ge", 0.7437, 0.4953, 0.3169], ["Ge", 0.125, 0.125, 0.2774], ["Ge", 0.375, 0.375, 0.2774], ["Ge", 0.125, 0.625, 0.2774], ["Ge", 0.375, 0.875, 0.2774], ["Ge", 0.625, 0.125, 0.2774], ["Ge", 0.875, 0.375, 0.2774], ["Ge", 0.625, 0.625, 0.2774], ["Ge", 0.875, 0.875, 0.2774], ["Ge", 0.0041, 0.9959, 0.2392], ["Ge", 0.2459, 0.2541, 0.2392], ["Ge", 0.0041, 0.4959, 0.2392], ["Ge", 0.2459, 0.7541, 0.2392], ["Ge", 0.5041, 0.9959, 0.2392], ["Ge", 0.7459, 0.2541, 0.2392], ["Ge", 0.5041, 0.4959, 0.2392], ["Ge", 0.7459, 0.7541, 0.2392], ["Ge", 0.125, 0.375, 0.1985], ["Sn", 0.375, 0.125, 0.1985], ["Ge", 0.125, 0.875, 0.1985], ["Sn", 0.375, 0.625, 0.1985], ["Ge", 0.625, 0.375, 0.1985], ["Sn", 0.875, 0.125, 0.1985], ["Ge", 0.625, 0.875, 0.1985], ["Sn", 0.875, 0.625, 0.1985], ["Ge", 0.0041, 0.2541, 0.1578], ["Ge", 0.2459, 0.9959, 0.1578], ["Ge", 0.0041, 0.7541, 0.1578], ["Ge", 0.2459, 0.4959, 0.1578], ["Ge", 0.5041, 0.2541, 0.1578], ["Ge", 0.7459, 0.9959, 0.1578], ["Ge", 0.5041, 0.7541, 0.1578], ["Ge", 0.7459, 0.4959, 0.1578], ["Ge", 0.125, 0.125, 0.1196], ["Ge", 0.375, 0.375, 0.1196], ["Ge", 0.125, 0.625, 0.1196], ["Ge", 0.375, 0.875, 0.1196], ["Ge", 0.625, 0.125, 0.1196], ["Ge", 0.875, 0.375, 0.1196], ["Ge", 0.625, 0.625, 0.1196], ["Ge", 0.875, 0.875, 0.1196], ["Ge", 0.0033, 0.997, 0.0806], ["Ge", 0.2471, 0.2541, 0.0794], ["Ge", 0.0012, 0.4995, 0.0804], ["Ge", 0.25, 0.7527, 0.0806], ["Ge", 0.5022, 0.0005, 0.0806], ["Ge", 0.7516, 0.2543, 0.0801], ["Ge", 0.5034, 0.5031, 0.0786], ["Ge", 0.7479, 0.7554, 0.0807], ["Ge", 0.12, 0.375, 0.0403], ["Sn", 0.3764, 0.127, 0.0364], ["Ge", 0.1286, 0.8771, 0.0416], ["Sn", 0.3837, 0.6414, 0.0355], ["Ge", 0.6349, 0.3839, 0.04], ["Sn", 0.9063, 0.1496, 0.0385], ["Ge", 0.6422, 0.8948, 0.0428], ["Sn", 0.8751, 0.6293, 0.0372], ["Ge", 0.0113, 0.2763, 0.9864], ["Ge", 0.2303, 0.0009, 0.9962], ["Ge", 0.0284, 0.7447, 0.9985], ["Ge", 0.2307, 0.5132, 0.9999], ["Ge", 0.5273, 0.255, 0.9989], ["Ge", 0.7448, 0.0441, 0.0014], ["Ge", 0.5329, 0.7792, 0.9993], ["Ge", 0.7795, 0.4722, 0.994], ["Ba", 0.7579, 0.0173, 0.4632], ["O", 0.0012, 0.0964, 0.7287], ["O", 0.719, 0.6188, 0.8878], ["Si", 0.2046, 0.1939, 0.8456], ["Si", 0.6705, 0.7561, 0.7279], ["Ba", 0.5765, 0.4662, 0.6578], ["O", 0.8492, 0.2493, 0.7571], ["Ba", 0.863, 0.492, 0.7443], ["Ba", 0.8998, 0.6652, 0.8387], ["O", 0.9174, 0.3564, 0.4139], ["Si", 0.3379, 0.7587, 0.8764], ["Ba", 0.8568, 0.7373, 0.6375], ["O", 0.8174, 0.5576, 0.598], ["O", 0.6396, 0.4836, 0.7262], ["Si", 0.5244, 0.549, 0.7403], ["O", 0.6351, 0.5082, 0.5553], ["Si", 0.0963, 0.0908, 0.462], ["O", 0.2313, 0.6398, 0.7749], ["Ba", 0.2797, 0.2378, 0.9316], ["O", 0.6602, 0.893, 0.7324], ["Si", 0.0915, 0.6422, 0.7729], ["O", 0.0233, 0.0073, 0.4324], ["Ba", 0.3208, 0.7503, 0.7123], ["Ba", 0.389, 0.9388, 0.4829], ["O", 0.6984, 0.0756, 0.6473], ["Ba", 0.31, 0.5117, 0.4882], ["Ba", 0.9945, 0.3683, 0.4973], ["O", 0.405, 0.8003, 0.8398], ["O", 0.8387, 0.4918, 0.5274], ["O", 0.361, 0.3658, 0.656], ["O", 0.9258, 0.5341, 0.901], ["Ba", 0.6186, 0.2903, 0.7673], ["Si", 0.7249, 0.2021, 0.6673], ["O", 0.2043, 0.8037, 0.8776], ["O", 0.8931, 0.8675, 0.877], ["Ba", 0.2308, 0.4309, 0.7163], ["O", 0.4672, 0.42, 0.5913], ["O", 0.8597, 0.0368, 0.8276], ["Ba", 0.5208, 0.8259, 0.5693], ["Ba", 0.6549, 0.153, 0.9154], ["O", 0.4504, 0.1465, 0.7715], ["O", 0.4243, 0.0443, 0.9187], ["O", 0.7461, 0.3889, 0.8878], ["O", 0.3414, 0.1608, 0.6176], ["O", 0.1759, 0.0067, 0.5996], ["O", 0.7912, 0.7075, 0.7417], ["Ba", 0.3048, 0.5505, 0.6136], ["O", 0.8566, 0.2059, 0.6839], ["O", 0.7419, 0.7, 0.545], ["Ba", 0.5864, 0.6718, 0.8258], ["O", 0.0184, 0.2715, 0.568], ["O", 0.7322, 0.245, 0.4461], ["O", 0.5177, 0.5344, 0.4378], ["O", 0.2429, 0.7367, 0.447], ["Si", 0.4102, 0.922, 0.9383], ["O", 0.018, 0.3301, 0.7155], ["Si", 0.2774, 0.2649, 0.6424], ["Ba", 0.069, 0.9675, 0.9082], ["O", 0.4958, 0.3086, 0.9556], ["Ba", 0.0019, 0.0485, 0.5594], ["O", 0.8645, 0.955, 0.611], ["Si", 0.0641, 0.6431, 0.6847], ["Si", 0.1553, 0.3009, 0.5678], ["O", 0.3373, 0.6181, 0.8808], ["O", 0.4767, 0.4946, 0.7776], ["O", 0.6081, 0.8419, 0.5043], ["O", 0.467, 0.8588, 0.67], ["O", 0.3227, 0.2534, 0.8622], ["O", 0.348, 0.3731, 0.4211], ["Ba", 0.5483, 0.2034, 0.5928], ["O", 0.6555, 0.7214, 0.6831], ["O", 0.7551, 0.8318, 0.8215], ["O", 0.6238, 0.2218, 0.696], ["O", 0.6585, 0.8616, 0.6275], ["O", 0.1121, 0.172, 0.8782], ["O", 0.9605, 0.5659, 0.668], ["Si", 0.6475, 0.5948, 0.4392], ["O", 0.8776, 0.3612, 0.9835], ["O", 0.6047, 0.6787, 0.9731], ["O", 0.5581, 0.6898, 0.748], ["O", 0.1904, 0.3315, 0.611], ["O", 0.669, 0.0233, 0.5772], ["O", 0.1453, 0.0889, 0.9692], ["Ba", 0.7562, 0.8057, 0.9314], ["O", 0.0628, 0.6161, 0.7289], ["O", 0.8288, 0.8084, 0.4868], ["O", 0.6583, 0.7075, 0.4138], ["O", 0.6886, 0.9757, 0.8756], ["Ba", 0.5016, 0.0348, 0.7139], ["O", 0.3851, 0.8814, 0.411], ["O", 0.7363, 0.4895, 0.4301], ["O", 0.288, 0.9066, 0.9615], ["O", 0.2261, 0.1819, 0.5569], ["Si", 0.7668, 0.5629, 0.5578], ["O", 0.1834, 0.0031, 0.4813], ["Si", 0.6597, 0.3905, 0.8503], ["O", 0.1287, 0.6278, 0.9878], ["O", 0.0257, 0.5409, 0.7946], ["Ba", 0.1189, 0.9959, 0.6757], ["O", 0.7389, 0.5051, 0.9485], ["Ba", 0.498, 0.5299, 0.9279], ["Ba", 0.3276, 0.4583, 0.8276], ["Ba", 0.8697, 0.9215, 0.764], ["Ba", 0.6691, 0.3876, 0.4949], ["O", 0.473, 0.405, 0.5189], ["Ba", 0.9223, 0.2515, 0.8279], ["Ba", 0.2273, 0.8669, 0.8028], ["O", 0.0376, 0.7664, 0.785], ["Si", 0.7139, 0.7518, 0.5039], ["Si", 0.7294, 0.9834, 0.6145], ["O", 0.1524, 0.2789, 0.8139], ["O", 0.4134, 0.8085, 0.9116], ["Si", 0.2821, 0.0797, 0.5839], ["Si", 0.4938, 0.4882, 0.5543], ["O", 0.2096, 0.209, 0.6756], ["O", 0.6711, 0.6325, 0.4809], ["O", 0.2646, 0.4656, 0.9559], ["O", 0.5183, 0.6817, 0.6265], ["Ba", 0.9377, 0.3766, 0.6334], ["O", 0.2633, 0.9523, 0.7299], ["O", 0.9982, 0.1429, 0.4886], ["Si", 0.9358, 0.2193, 0.7234], ["O", 0.7211, 0.2963, 0.6343], ["Si", 0.5663, 0.7812, 0.6533], ["O", 0.4291, 0.5494, 0.708], ["O", 0.5569, 0.0123, 0.4371], ["O", 0.1826, 0.4047, 0.5397], ["O", 0.4171, 0.6046, 0.5485], ["O", 0.1905, 0.5966, 0.6713], ["O", 0.3849, 0.0152, 0.5626], ["O", 0.7865, 0.0057, 0.958], ["Si", 0.7902, 0.5127, 0.9062], ["O", 0.2411, 0.072, 0.8257], ["O", 0.9955, 0.7895, 0.9547], ["O", 0.6356, 0.1486, 0.9882], ["O", 0.0505, 0.7782, 0.6753], ["Si", 0.7969, 0.9332, 0.8506], ["Ba", 0.1242, 0.6175, 0.9172], ["Ba", 0.0197, 0.7627, 0.4569], ["O", 0.6366, 0.2537, 0.8429], ["Ba", 0.4733, 0.082, 0.8377], ["O", 0.8604, 0.8718, 0.407], ["O", 0.1656, 0.2014, 0.4402], ["O", 0.7367, 0.4482, 0.8176], ["Ba", 0.2296, 0.1496, 0.7565], ["O", 0.058, 0.5306, 0.4437], ["O", 0.5423, 0.4614, 0.8595], ["O", 0.5141, 0.899, 0.968]]}, "structure_after_r2scan": {"lattice_angstrom": [[11.592, 0.0, 0.0], [0.0, 11.592, 0.0], [0.0, 0.0, 36.74]], "sites_fractional": [["Ge", 0.964, 0.9816, 0.3858], ["Ge", 0.2466, 0.2621, 0.4006], ["Ge", 0.0075, 0.4792, 0.4031], ["Ge", 0.2756, 0.7738, 0.4008], ["Ge", 0.5004, 0.975, 0.394], ["Ge", 0.7644, 0.3395, 0.412], ["Ge", 0.4627, 0.4612, 0.3972], ["Ge", 0.7604, 0.7714, 0.3826], ["Ge", 0.1237, 0.3732, 0.3572], ["Sn", 0.3746, 0.123, 0.36], ["Ge", 0.1259, 0.872, 0.3583], ["Sn", 0.3689, 0.6226, 0.3574], ["Ge", 0.6258, 0.3725, 0.3609], ["Sn", 0.8377, 0.1496, 0.36], ["Ge", 0.6249, 0.8826, 0.3481], ["Sn", 0.8893, 0.6112, 0.357], ["Ge", 0.9972, 0.2469, 0.3173], ["Ge", 0.2443, 0.9968, 0.3168], ["Ge", 0.0082, 0.7513, 0.3156], ["Ge", 0.2426, 0.4938, 0.3154], ["Ge", 0.5053, 0.2518, 0.3176], ["Ge", 0.7529, 0.0049, 0.3126], ["Ge", 0.5013, 0.749, 0.3146], ["Ge", 0.7429, 0.495, 0.3168], ["Ge", 0.125, 0.125, 0.2774], ["Ge", 0.375, 0.375, 0.2774], ["Ge", 0.125, 0.625, 0.2774], ["Ge", 0.375, 0.875, 0.2774], ["Ge", 0.625, 0.125, 0.2774], ["Ge", 0.875, 0.375, 0.2774], ["Ge", 0.625, 0.625, 0.2774], ["Ge", 0.875, 0.875, 0.2774], ["Ge", 0.0041, 0.9959, 0.2392], ["Ge", 0.2459, 0.2541, 0.2392], ["Ge", 0.0041, 0.4959, 0.2392], ["Ge", 0.2459, 0.7541, 0.2392], ["Ge", 0.5041, 0.9959, 0.2392], ["Ge", 0.7459, 0.2541, 0.2392], ["Ge", 0.5041, 0.4959, 0.2392], ["Ge", 0.7459, 0.7541, 0.2392], ["Ge", 0.125, 0.375, 0.1985], ["Sn", 0.375, 0.125, 0.1985], ["Ge", 0.125, 0.875, 0.1985], ["Sn", 0.375, 0.625, 0.1985], ["Ge", 0.625, 0.375, 0.1985], ["Sn", 0.875, 0.125, 0.1985], ["Ge", 0.625, 0.875, 0.1985], ["Sn", 0.875, 0.625, 0.1985], ["Ge", 0.0041, 0.2541, 0.1578], ["Ge", 0.2459, 0.9959, 0.1578], ["Ge", 0.0041, 0.7541, 0.1578], ["Ge", 0.2459, 0.4959, 0.1578], ["Ge", 0.5041, 0.2541, 0.1578], ["Ge", 0.7459, 0.9959, 0.1578], ["Ge", 0.5041, 0.7541, 0.1578], ["Ge", 0.7459, 0.4959, 0.1578], ["Ge", 0.125, 0.125, 0.1196], ["Ge", 0.375, 0.375, 0.1196], ["Ge", 0.125, 0.625, 0.1196], ["Ge", 0.375, 0.875, 0.1196], ["Ge", 0.625, 0.125, 0.1196], ["Ge", 0.875, 0.375, 0.1196], ["Ge", 0.625, 0.625, 0.1196], ["Ge", 0.875, 0.875, 0.1196], ["Ge", 0.0052, 0.9922, 0.0824], ["Ge", 0.2514, 0.2503, 0.081], ["Ge", 0.0019, 0.4958, 0.0802], ["Ge", 0.2493, 0.753, 0.08], ["Ge", 0.5007, 0.9976, 0.0808], ["Ge", 0.7495, 0.2527, 0.0818], ["Ge", 0.5081, 0.4987, 0.0788], ["Ge", 0.7487, 0.7516, 0.0805], ["Ge", 0.1343, 0.3768, 0.0419], ["Sn", 0.374, 0.1245, 0.0362], ["Ge", 0.1212, 0.8745, 0.0406], ["Sn", 0.382, 0.6323, 0.0362], ["Ge", 0.6368, 0.3731, 0.0396], ["Sn", 0.8756, 0.1174, 0.0417], ["Ge", 0.629, 0.8799, 0.0429], ["Sn", 0.8745, 0.6214, 0.0361], ["Ge", 0.0117, 0.2483, 0.0052], ["Ge", 0.2073, 0.0199, 0.9993], ["Ge", 0.0262, 0.7372, 0.9979], ["Ge", 0.2314, 0.5101, 0.9989], ["Ge", 0.5266, 0.2455, 0.9992], ["Ge", 0.7241, 0.0205, 0.0009], ["Ge", 0.5177, 0.7713, 0.9987], ["Ge", 0.7935, 0.4474, 0.9957], ["Ba", 0.7612, 0.0169, 0.459], ["O", 0.973, 0.0808, 0.7262], ["O", 0.6973, 0.5923, 0.8918], ["Si", 0.1789, 0.1744, 0.8476], ["Si", 0.635, 0.7424, 0.7251], ["Ba", 0.5398, 0.4599, 0.6572], ["O", 0.8242, 0.2378, 0.7537], ["Ba", 0.8387, 0.4773, 0.7383], ["Ba", 0.8711, 0.6291, 0.8361], ["O", 0.9175, 0.3576, 0.4147], ["Si", 0.3188, 0.7498, 0.8781], ["Ba", 0.815, 0.7278, 0.6466], ["O", 0.7855, 0.555, 0.6016], ["O", 0.6124, 0.4677, 0.7262], ["Si", 0.4998, 0.5323, 0.7424], ["O", 0.6123, 0.5184, 0.5536], ["Si", 0.0943, 0.093, 0.4595], ["O", 0.2054, 0.6147, 0.7815], ["Ba", 0.281, 0.2257, 0.9296], ["O", 0.6244, 0.8784, 0.7315], ["Si", 0.0684, 0.6132, 0.7728], ["O", 0.0045, 0.0214, 0.4314], ["Ba", 0.2841, 0.7253, 0.7125], ["Ba", 0.3875, 0.9328, 0.4803], ["O", 0.6466, 0.0634, 0.6473], ["Ba", 0.2993, 0.508, 0.4832], ["Ba", 0.9799, 0.3615, 0.4974], ["O", 0.3866, 0.8035, 0.8434], ["O", 0.8222, 0.4808, 0.5323], ["O", 0.3387, 0.3435, 0.6527], ["O", 0.9094, 0.5117, 0.9004], ["Ba", 0.5926, 0.275, 0.7677], ["Si", 0.6844, 0.187, 0.6674], ["O", 0.181, 0.78, 0.8775], ["O", 0.8862, 0.8348, 0.8726], ["Ba", 0.2026, 0.4023, 0.7116], ["O", 0.4485, 0.4164, 0.5894], ["O", 0.8444, 0.0095, 0.8256], ["Ba", 0.4985, 0.8075, 0.5654], ["Ba", 0.6438, 0.1269, 0.913], ["O", 0.4183, 0.1325, 0.772], ["O", 0.4187, 0.0359, 0.9182], ["O", 0.7254, 0.3646, 0.8902], ["O", 0.3154, 0.1356, 0.6166], ["O", 0.1452, 0.9862, 0.5987], ["O", 0.7649, 0.6975, 0.7305], ["Ba", 0.2645, 0.5243, 0.606], ["O", 0.8184, 0.178, 0.6818], ["O", 0.7387, 0.6989, 0.546], ["Ba", 0.5561, 0.6522, 0.8286], ["O", 0.9859, 0.2527, 0.5697], ["O", 0.7374, 0.2481, 0.4486], ["O", 0.5186, 0.5362, 0.4382], ["O", 0.2443, 0.7308, 0.4455], ["Si", 0.3815, 0.9226, 0.9402], ["O", 0.9819, 0.3105, 0.7063], ["Si", 0.2557, 0.2378, 0.6426], ["Ba", 0.052, 0.9488, 0.9029], ["O", 0.4881, 0.2989, 0.9569], ["Ba", 0.9641, 0.0324, 0.5621], ["O", 0.8241, 0.9421, 0.6161], ["Si", 0.0395, 0.6203, 0.6832], ["Si", 0.1232, 0.2798, 0.5705], ["O", 0.334, 0.6098, 0.8807], ["O", 0.463, 0.481, 0.7815], ["O", 0.6078, 0.8406, 0.5044], ["O", 0.4192, 0.847, 0.6703], ["O", 0.3017, 0.2339, 0.8609], ["O", 0.3492, 0.3733, 0.4196], ["Ba", 0.5161, 0.1951, 0.5895], ["O", 0.6011, 0.7056, 0.6817], ["O", 0.7354, 0.8045, 0.8199], ["O", 0.5913, 0.2074, 0.6986], ["O", 0.6131, 0.8501, 0.6275], ["O", 0.0973, 0.1597, 0.8835], ["O", 0.9247, 0.5501, 0.6719], ["Si", 0.6491, 0.5965, 0.4401], ["O", 0.9154, 0.3532, 0.9849], ["O", 0.5893, 0.6842, 0.9683], ["O", 0.5354, 0.6725, 0.7498], ["O", 0.1559, 0.2986, 0.6147], ["O", 0.6385, 0.0129, 0.5772], ["O", 0.1118, 0.1296, 0.9784], ["Ba", 0.7578, 0.7827, 0.9297], ["O", 0.0629, 0.5946, 0.7274], ["O", 0.8321, 0.8105, 0.489], ["O", 0.6608, 0.7099, 0.4151], ["O", 0.6851, 0.9444, 0.877], ["Ba", 0.4646, 0.0227, 0.7123], ["O", 0.3904, 0.874, 0.4095], ["O", 0.7377, 0.491, 0.4315], ["O", 0.2497, 0.9416, 0.9587], ["O", 0.195, 0.164, 0.5575], ["Si", 0.7481, 0.5611, 0.5598], ["O", 0.1862, 0.9982, 0.4717], ["Si", 0.64, 0.3674, 0.852], ["O", 0.1293, 0.6234, 0.9877], ["O", 0.9956, 0.5081, 0.7901], ["Ba", 0.0964, 0.9745, 0.6756], ["O", 0.7388, 0.4758, 0.9519], ["Ba", 0.4904, 0.5183, 0.9282], ["Ba", 0.3063, 0.4399, 0.8278], ["Ba", 0.8444, 0.8962, 0.7614], ["Ba", 0.6573, 0.3875, 0.4952], ["O", 0.4587, 0.397, 0.5176], ["Ba", 0.8929, 0.2334, 0.8229], ["Ba", 0.1943, 0.8416, 0.8042], ["O", 0.0073, 0.7351, 0.7838], ["Si", 0.7153, 0.7526, 0.5047], ["Si", 0.6886, 0.9707, 0.6157], ["O", 0.1221, 0.2548, 0.8158], ["O", 0.3742, 0.8031, 0.9168], ["Si", 0.2525, 0.058, 0.5825], ["Si", 0.4743, 0.4845, 0.5523], ["O", 0.2043, 0.1802, 0.6788], ["O", 0.6733, 0.6331, 0.4818], ["O", 0.2552, 0.4536, 0.9556], ["O", 0.4677, 0.6734, 0.6245], ["Ba", 0.9002, 0.3646, 0.6328], ["O", 0.229, 0.9262, 0.7339], ["O", 0.0056, 0.1402, 0.4901], ["Si", 0.9036, 0.2006, 0.7188], ["O", 0.6813, 0.2844, 0.6353], ["Si", 0.5163, 0.7708, 0.6517], ["O", 0.3966, 0.5282, 0.7126], ["O", 0.5552, 0.0143, 0.4362], ["O", 0.1554, 0.3926, 0.5466], ["O", 0.3907, 0.5954, 0.5449], ["O", 0.1561, 0.5654, 0.6655], ["O", 0.3542, 0.995, 0.5605], ["O", 0.7714, 0.9821, 0.9584], ["Si", 0.7752, 0.4872, 0.9077], ["O", 0.2091, 0.0475, 0.8297], ["O", 0.9907, 0.7767, 0.9538], ["O", 0.6322, 0.1383, 0.9875], ["O", 0.029, 0.757, 0.6758], ["Si", 0.7852, 0.9036, 0.8485], ["Ba", 0.1073, 0.5986, 0.9165], ["Ba", 0.0206, 0.768, 0.454], ["O", 0.6192, 0.2304, 0.844], ["Ba", 0.445, 0.0561, 0.8369], ["O", 0.8594, 0.8715, 0.4061], ["O", 0.1599, 0.2081, 0.4382], ["O", 0.7191, 0.4268, 0.8202], ["Ba", 0.1988, 0.1267, 0.7588], ["O", 0.058, 0.5297, 0.4453], ["O", 0.5219, 0.4369, 0.8612], ["O", 0.4661, 0.8986, 0.9751]]}, "definitions": "The barrier for holes is the channel's valence edge less the insulator's, and that for electrons is the insulator's conduction edge less the channel's. By our own rule, the glass's valence edge passes over one filled level for every 20 anions, which in oxides usually puts it 0.2 to 0.7 eV under the highest, and with nitrogen can put it further. Its conduction edge passes over up to as many empty levels that are spread over fewer than ten atoms.", "notes_on_the_results": {"caveats": ["The channel has next to no gap in this calculation, and any that the real one has would lower the barrier for electrons."]}, "run_times": ["r²SCAN and HSE06 on the channel's crystal in our DFT code (8 atoms): 55 s on 16 vCPUs (Intel Xeon).", "melt, quench and vibrations of the glass with PET-MAD, 6 runs (101 atoms): 2,441 to 2,555 s each on 4 vCPUs (AMD EPYC).", "r²SCAN relaxation of the glass in our DFT code, 6 runs (101 atoms): 226 to 687 s each on 16 vCPUs (AMD EPYC, Intel Xeon).", "levels of the glass in our DFT code, once with HSE06 and twice with dielectric-dependent PBE0, 6 runs (101 atoms): 217 to 261 s each on 16 vCPUs (AMD EPYC).", "melt and quench of the insulator on the channel with PET-MAD, 10 runs (236 atoms): 516 to 1,487 s each on 16 vCPUs (AMD EPYC, Intel Xeon).", "r²SCAN relaxation of the stack in our DFT code, 10 runs (236 atoms): 444 to 977 s each on 16 vCPUs (AMD EPYC, Intel Xeon)."]}